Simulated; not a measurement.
{"formula": "Sc6Hf2Zr", "space_group": "P-6m2", "property": "Bader charges", "method": {"name": "r²SCAN, with Bader's analysis of the density", "program": "our DFT code", "known_error": "In our tests on over 100 crystals, our DFT code's and VASP's mean charges of an element differed by 0.01 e in the median, and by about 0.3 e at most, in perchlorates, where our DFT code's match a calculation with all the electrons."}, "notes": ["Sites are numbered by element in the order of the structure's list, and are given only where an element's atoms differ by 0.05 e or more.", "A Bader charge is not an oxidation state: in a salt it's usually smaller, and in an alloy it also counts how the atoms share the space.", "Our own script averages the atoms' charges, and gives any maximum of the density on a bond between two like atoms of a non-metal or metalloid to those atoms.", "Electrons between the atoms, as in an electride, count as an atom's unless the density has a maximum there.", "The values leave out spin–orbit coupling."], "caution": "The crystal's structure or ground state is in some doubt; see the notes after the results.", "values": {"mean_charges_e": {"Sc": 0.67, "Hf": -1.33, "Zr": -1.23}, "charges_of_unlike_sites_e": {"Sc1": 0.82, "Sc2": 0.67, "Sc3": 0.53}, "mean_basin_volumes_Å3": {"Sc": 19.2, "Hf": 33.6, "Zr": 33.8}, "electrons_outside_the_atoms_per_formula_unit": 0.16}, "structure": {"cell": {"a": 3.256, "c": 23.701}, "sites": [["Sc", "2g", 0, 0, 0.2238], ["Sc", "2g", 0, 0, 0.4352], ["Sc", "2h", "1/3", "2/3", 0.1087], ["Hf", "2h", "1/3", "2/3", 0.3308], ["Zr", "1a", 0, 0, 0]], "relaxed_in": "r²SCAN", "starting_structure": "a calculated one from the Alexandria database"}, "ground_state": {"method": "r²SCAN", "program": "our DFT code", "energy_above_hull_meV_per_atom": 46, "magnetic_order": "ferromagnetic", "kind_of_order_is_decided_in_this_method": false}, "notes_on_the_results": {"notes": ["The density has maxima away from the nuclei, whose 0.16 electrons per formula unit belong to no atom.", "The remaining notes are on the crystal's structure and ground state.", "The magnetic order is undecided, since the lowest states are too close to rank with confidence. DFT often gives a metal weak moments that the real one lacks, so this one's may not be real."]}, "run_times": {"this_property": ["Our DFT code, r²SCAN single point with Bader charges (9 atoms, 900 k-points, spin-polarised): 55 s on 16 vCPUs (AMD EPYC)."]}}